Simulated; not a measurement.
{"formula": "CsMn2InBr6", "space_group": "C2/c", "property": "magnetic ground state among collinear orders", "method": {"name": "r²SCAN+U+rVV10 (U = 1.7 eV on Mn)", "program": "dft", "known_error": "On oxides and halides with a U in our tests, it told rightly whether a magnet has a net moment or is an antiferromagnet in 158 of 184, missed measured ordered moments by 0.3 μB on average, and gave an order to 10 of 11 that really have none. Its competing phases and elements may have used any of our builds. Put on one zero, their energies agreed within 0.13 meV per atom in nine of ten, but about one magnetic run in fifty ended in another state."}, "notes": ["The moments are spins alone, and a site's is that within a sphere whose radius is about 0.4 of its atom's shortest bond.", "In our tests on five chlorides and bromides, the gap in r²SCAN with a U was up to 1.5 eV too narrow."], "caution": "Some of these results are doubtful; see the notes after them.", "values": {"magnetic_order": "antiferromagnetic", "kind_of_order_is_decided_in_this_method": true, "net_moment_μB_per_formula_unit": 0.0, "site_moments_μB": {"Mn": [4.39, -4.39]}, "list_of_orders": [{"order": "the ground state's order (spins opposed in all of the Mn–Mn pairs at 4.38 Å, all at 5.54 Å and all at 6.58 Å)", "energy_meV_per_magnetic_atom": -13.2}, {"order": "spins opposed in all of the Mn–Mn pairs at 4.38 Å, all at 5.54 Å and none at 6.58 Å", "energy_meV_per_magnetic_atom": -12.9}, {"order": "spins opposed in all of the Mn–Mn pairs at 4.38 Å, none at 5.54 Å and none at 6.58 Å", "energy_meV_per_magnetic_atom": -12.8}, {"order": "spins opposed in all of the Mn–Mn pairs at 4.38 Å, none at 5.54 Å and all at 6.58 Å", "energy_meV_per_magnetic_atom": -12.8}, {"order": "parallel spins", "energy_meV_per_magnetic_atom": 0}]}, "structure": {"cell": {"a": 14.986, "b": 12.715, "c": 7.627, "beta": 107.66}, "sites": [["Cs", "4e", 0, 0.2031, 0.25], ["Mn", "8f", 0.2199, 0.0841, 0.7539], ["In", "4e", 0, 0.6389, 0.25], ["Br", "8f", 0.1085, 0.4426, 0.158], ["Br", "8f", 0.1291, 0.0318, -0.0214], ["Br", "8f", 0.1901, 0.2722, 0.6827]], "relaxed_in": "r²SCAN+U+rVV10 (U = 1.7 eV on Mn)", "starting_structure": "a calculated one from the Alexandria database"}, "ground_state": {"method": "r²SCAN+U+rVV10", "program": "dft", "energy_above_hull_meV_per_atom": 90}, "notes_on_the_results": {"notes": ["By their coarse meshes of k-points, the list's energies can be several meV off.", "The crystal's relaxation moved far from the starting structure.", "Spins are opposed in all of the Mn–Mn pairs at 4.37 Å and in all at 5.54 Å. The spins form alternating (1 0 −1) layers, 3.7 Å apart.", "This is the lowest state found from 15 collinear starts. The list's distances and energies, per Mn, are from rougher runs with fewer k-points, on the structure relaxed from parallel spins. With the two compared states relaxed and with the full k-points, this state lies 13.5 meV per Mn below parallel spins. The list leaves out further states, from −7.0 up."]}}